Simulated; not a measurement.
{"formula": "BaSrCa2Cu", "space_group": "P4/mmm", "property": "optical response and colour of a metal", "method": {"name": "r²SCAN", "program": "dft", "known_error": "In our tests on 21 metals, its reflectance near 633 nm missed the measured one by 4 percentage points in the median, but by 19 to 28 in copper, TiN and AuAl₂, and in an earlier test by 38 in VN."}, "notes": ["The spectrum is that of independent particles, without local fields or spin–orbit coupling. The free electrons' damping isn't calculated, but taken as 0.1 eV. The transitions between bands are smeared by 0.1 eV, and their lifetimes, which would smooth peaks and dips, are left out.", "A reflectance is a flat surface's at normal incidence, and the colour is that of its mirror reflection in daylight. They and ε are means over polarisations. The film is free-standing and has that mean ε, and the sunlight is AM1.5G. The sphere is far smaller than the wavelength, and a value for a range is a mean over photon energy. The dip is the lowest clear local minimum from 390 to 750 nm, and its place is only rough.", "r²SCAN puts the filled d bands of Cu too high, so any transitions from them begin too low, in a true metal by some tenths of an eV. These are the figures of the magnetic order that is given, and can change much with that order. The plasma energy and colour can be far off if the moments are false.", "The lowest plasmon is taken as the first energy at which ε₁ rises through zero with an ε₂ under 2, or under 5 if that zero is sharp. The strongest peak of energy loss can lie far higher.", "The remaining notes are on the crystal's structure and ground state.", "r²SCAN can give a metal moments that are too large, or that the real one lacks, and can choose the wrong order."], "values": {"unscreened_plasma_energy_of_free_electrons_eV": 2.71, "polarisation_of_plasmon_and_onset": "none, as they are those of the mean ε", "lowest_plasmon_eV": 4.17, "interband_onset_eV": null, "width_of_clear_window_above_plasmon_eV": 0.0, "reflectance_percent": {"450 nm": 54, "550 nm": 50, "633 nm": 57, "650 nm": 59}, "permittivity_at_633_nm": {"ε1": -5.2, "ε2": 7.3}, "dip_in_reflectance": {"wavelength_nm": 420, "reflectance_percent": 36}, "interband_ε2": {"0.5 eV": 37, "0.75 eV": 36, "1 eV": 28, "1.25 eV": 18, "1.5 eV": 12, "2 eV": 7.1, "3 eV": 4.0, "5 eV": 2.3}, "plasmonic_quality_−ε1/ε2_at_633_nm": 0.71, "colour_CIELAB": {"L*": 78, "a*": 0, "b*": 0, "C*": 0}, "sunlight_absorbed_by_an_opaque_piece_percent": 40, "daylight_through_a_10_nm_film_percent": 50, "width_of_hyperbolic_range_eV": 0.0, "absorption_of_a_small_sphere_in_water_um2_per_um3": {"400 to 700 nm": 50, "700 to 1350 nm": 8.7}, "mean_interband_ε2_from_800_to_2500_nm": 26}, "structure": {"cell": {"a": 5.906, "c": 6.111}, "sites": [["Ba", "1a", 0, 0, 0], ["Sr", "1c", 0.5, 0.5, 0], ["Ca", "2e", 0, 0.5, 0.5], ["Cu", "1d", 0.5, 0.5, 0.5]], "relaxed_in": "r²SCAN", "starting_structure": "a calculated one from the Alexandria database"}, "ground_state": {"method": "r²SCAN", "program": "dft", "energy_above_hull_meV_per_atom": 64, "magnetic_order": "ferromagnetic"}, "notes_on_the_results": {"notes": ["With the transitions between bands, the lowest plasmon lies at 4.17 eV, where the mean ε₁ rises through zero and ε₂, with the free electrons' part, is 1.8. By axis, the lowest plasmons are: 4.18 eV across c and 4.14 eV (a zero at 0.70 eV is too damped) along c.", "Up to 8 eV, the mean ε₂ of the transitions between bands has local peaks of 4.2 at 3.1 eV, 2.6 at 4.8 eV and 1.2 at 7.3 eV. It is already over 1 at 0.3 eV, the lowest energy that is looked at, so no onset is given. It is over 1 at the plasmon, so no clear window, in which it would stay under 1, opens there.", "Between 0.5 and 5 eV, a small sphere of it in water absorbs with its most prominent peak at 3.64 eV, where its cross-section for each volume is 112 μm² per μm³ and ε is −2.0 + 2.3i for the polarisation that absorbs most. The sphere's plasmon needs ε₁ near −3.5 and a small ε₂.", "From 4.72 eV to 5.47 eV, ε₁ is negative for one polarisation and positive for another, and that is the widest of several such stretches. But to count as hyperbolic it has to be larger in size than ε₂ in both, and no such range is 0.05 eV wide. Within that stretch it comes nearest at 5.37 eV, where ε is −0.21 + 2.4i across c and 0.25 + 2.7i along c."]}, "run_times": {"this_property": ["r²SCAN single point with independent-particle optics (5 atoms, 392 k-points, 196-point k-mesh for the optics, 107 bands, k·p interpolation between the k-points, spin-polarised): 90 s on 4 vCPUs (AMD EPYC)."]}}